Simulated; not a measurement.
{"series": "Responses to fields and strains: Hf0.5Zr0.5O2 with 2 La on cation sites and 1 anion vacancy, in a cell of 32 formula units, as a (111) film", "what_changes": "the strain", "about": "These values are gathered from the members' own records, and the series may have further members that aren't given here. A pair of members is compared in the methods that have both. The methods disagree on it if two put it in opposite orders, each by more than any stated margin, and it's otherwise too close to tell if one is within that margin. Signs are counted likewise. A percentage is null where the mean size is within the margin. Agreement between methods doesn't show that they're right.", "quantities": [{"quantity": "the polar phase's static permittivity normal to the film", "methods_and_checks": ["DFT, for one domain at 0 K, from structures that the learned potential PET-MAD proposed. Each functional has its own relaxations. Against measurements, the static permittivity of stress-free cells in r²SCAN+rVV10 had errors of −31 to +145% (8 values) in HfO2 and its alloys and −11 to +27% (6 values) in ZrO2 and its alloys."], "members": [{"member": "-3%", "r²SCAN+rVV10": 26.3, "r²SCAN": 27.4, "PBEsol": 28.6, "LDA": 27.9}, {"member": "-2%", "r²SCAN+rVV10": 28.0, "r²SCAN": 26.1, "PBEsol": 27.1, "LDA": 24.5}, {"member": "-1%", "r²SCAN+rVV10": 24.2, "r²SCAN": 25.6, "PBEsol": 25.6, "LDA": 23.8}, {"member": "0%", "r²SCAN+rVV10": 24.0, "r²SCAN": 24.9, "PBEsol": 25.3, "LDA": 23.8}, {"member": "1%", "r²SCAN+rVV10": 24.5, "r²SCAN": 25.3, "PBEsol": 25.8, "LDA": 24.4}, {"member": "2%", "r²SCAN+rVV10": 26.2, "r²SCAN": 27.0, "PBEsol": 27.6, "LDA": 26.2}, {"member": "3%", "note": "In r²SCAN the polar cell lies 34% of the way from the pure phase to the monoclinic phase, so its piezoelectric constants can be far from an undistorted one's.", "r²SCAN+rVV10": 33.4, "r²SCAN": 33.2, "PBEsol": 34.7, "LDA": 30.6}], "agreement": {"margin": 0.3, "all methods": {"on_each_member's_sign": {"agree": 7, "disagree": 0}, "on_each_pair's_order": {"agree": 15, "disagree": 2, "too_close_to_tell": 4}}, "r²SCAN against r²SCAN+rVV10": {"on_each_member's_sign": {"agree": 7, "disagree": 0}, "on_each_pair's_order": {"agree": 16, "disagree": 2, "too_close_to_tell": 3}, "mean_difference": 0.414, "mean_absolute_difference_as_percent_of_the_mean_size": 3.8, "mean_absolute_difference_in_changes_between_members_as_percent_of_their_mean_size": 33.5}, "PBEsol against r²SCAN+rVV10": {"on_each_member's_sign": {"agree": 7, "disagree": 0}, "on_each_pair's_order": {"agree": 16, "disagree": 2, "too_close_to_tell": 3}, "mean_difference": 1.16, "mean_absolute_difference_as_percent_of_the_mean_size": 5.3, "mean_absolute_difference_in_changes_between_members_as_percent_of_their_mean_size": 26.3}, "LDA against r²SCAN+rVV10": {"on_each_member's_sign": {"agree": 7, "disagree": 0}, "on_each_pair's_order": {"agree": 15, "disagree": 2, "too_close_to_tell": 4}, "mean_difference": -0.771, "mean_absolute_difference_as_percent_of_the_mean_size": 4.6, "mean_absolute_difference_in_changes_between_members_as_percent_of_their_mean_size": 56.4}}}, {"quantity": "the polar phase's e33, in C/m²", "methods_and_checks": ["DFT, for one domain at 0 K, from structures that the learned potential PET-MAD proposed. Each functional has its own relaxations. Signs are for an axis along the polarisation, as counted from the fluorite structure. This quantity wasn't checked against measurements in HfO2 or ZrO2."], "members": [{"member": "-3%", "r²SCAN+rVV10": -2.25, "r²SCAN": -1.79, "PBEsol": -2.06, "LDA": -2.76}, {"member": "-2%", "r²SCAN+rVV10": -2.24, "r²SCAN": -1.49, "PBEsol": -1.65, "LDA": -2.21}, {"member": "-1%", "r²SCAN+rVV10": -1.67, "r²SCAN": -1.49, "PBEsol": -1.57, "LDA": -1.82}, {"member": "0%", "r²SCAN+rVV10": -1.48, "r²SCAN": -1.33, "PBEsol": -1.4, "LDA": -1.6}, {"member": "1%", "r²SCAN+rVV10": -1.4, "r²SCAN": -1.33, "PBEsol": -1.34, "LDA": -1.48}, {"member": "2%", "r²SCAN+rVV10": -1.45, "r²SCAN": -1.6, "PBEsol": -1.48, "LDA": -1.49}, {"member": "3%", "note": "In r²SCAN the polar cell lies 34% of the way from the pure phase to the monoclinic phase, so its piezoelectric constants can be far from an undistorted one's.", "r²SCAN+rVV10": -2.29, "r²SCAN": -1.89, "PBEsol": -2.67, "LDA": -2.06}], "agreement": {"margin": 0.015, "all methods": {"on_each_member's_sign": {"agree": 7, "disagree": 0}, "on_each_pair's_order": {"agree": 12, "disagree": 5, "too_close_to_tell": 4}}, "r²SCAN against r²SCAN+rVV10": {"on_each_member's_sign": {"agree": 7, "disagree": 0}, "on_each_pair's_order": {"agree": 15, "disagree": 3, "too_close_to_tell": 3}, "mean_difference": 0.266, "mean_absolute_difference_as_percent_of_the_mean_size": 16.9, "mean_absolute_difference_in_changes_between_members_as_percent_of_their_mean_size": 74.2}, "PBEsol against r²SCAN+rVV10": {"on_each_member's_sign": {"agree": 7, "disagree": 0}, "on_each_pair's_order": {"agree": 19, "disagree": 1, "too_close_to_tell": 1}, "mean_difference": 0.0871, "mean_absolute_difference_as_percent_of_the_mean_size": 11.2, "mean_absolute_difference_in_changes_between_members_as_percent_of_their_mean_size": 67.4}, "LDA against r²SCAN+rVV10": {"on_each_member's_sign": {"agree": 7, "disagree": 0}, "on_each_pair's_order": {"agree": 17, "disagree": 2, "too_close_to_tell": 2}, "mean_difference": -0.0914, "mean_absolute_difference_as_percent_of_the_mean_size": 9.1, "mean_absolute_difference_in_changes_between_members_as_percent_of_their_mean_size": 52.9}}}, {"quantity": "the polar phase's d33 with its plane clamped, in pm/V", "methods_and_checks": ["DFT, for one domain at 0 K, from structures that the learned potential PET-MAD proposed. Each functional has its own relaxations. Signs are for an axis along the polarisation, as counted from the fluorite structure. This quantity wasn't checked against measurements in HfO2 or ZrO2."], "members": [{"member": "-3%", "r²SCAN+rVV10": -8.5, "r²SCAN": -8.74, "PBEsol": -8.34, "LDA": -9.33}, {"member": "-2%", "r²SCAN+rVV10": -15.5, "r²SCAN": -6.51, "PBEsol": -6.28, "LDA": -5.24}, {"member": "-1%", "r²SCAN+rVV10": -4.66, "r²SCAN": -5.92, "PBEsol": -4.4, "LDA": -3.58}, {"member": "0%", "r²SCAN+rVV10": -3.55, "r²SCAN": -3.89, "PBEsol": -3.22, "LDA": -2.7}, {"member": "1%", "r²SCAN+rVV10": -2.82, "r²SCAN": -2.99, "PBEsol": -2.34, "LDA": -1.84}, {"member": "2%", "r²SCAN+rVV10": -2.16, "r²SCAN": -1.98, "PBEsol": -1.13, "LDA": -0.58}, {"member": "3%", "note": "In r²SCAN the polar cell lies 34% of the way from the pure phase to the monoclinic phase, so its piezoelectric constants can be far from an undistorted one's.", "r²SCAN+rVV10": -2.63, "r²SCAN": 2.0, "PBEsol": 1.95, "LDA": 0.85}], "agreement": {"margin": 0.05, "all methods": {"on_each_member's_sign": {"agree": 6, "disagree": 1}, "on_each_pair's_order": {"agree": 19, "disagree": 2}}, "r²SCAN against r²SCAN+rVV10": {"on_each_member's_sign": {"agree": 6, "disagree": 1}, "on_each_pair's_order": {"agree": 19, "disagree": 2}, "mean_difference": 1.68, "mean_absolute_difference_as_percent_of_the_mean_size": 39.7, "mean_absolute_difference_in_changes_between_members_as_percent_of_their_mean_size": 76.7}, "PBEsol against r²SCAN+rVV10": {"on_each_member's_sign": {"agree": 6, "disagree": 1}, "on_each_pair's_order": {"agree": 19, "disagree": 2}, "mean_difference": 2.29, "mean_absolute_difference_as_percent_of_the_mean_size": 40.3, "mean_absolute_difference_in_changes_between_members_as_percent_of_their_mean_size": 68.1}, "LDA against r²SCAN+rVV10": {"on_each_member's_sign": {"agree": 6, "disagree": 1}, "on_each_pair's_order": {"agree": 19, "disagree": 2}, "mean_difference": 2.49, "mean_absolute_difference_as_percent_of_the_mean_size": 47.9, "mean_absolute_difference_in_changes_between_members_as_percent_of_their_mean_size": 73.0}}}, {"quantity": "the tetragonal phase's static permittivity normal to the film, with its fourfold axis at about 55° to the film's normal", "methods_and_checks": ["DFT, for one domain at 0 K, from structures that the learned potential PET-MAD proposed. Each functional has its own relaxations. Against measurements, the static permittivity of stress-free cells in r²SCAN+rVV10 had errors of −31 to +145% (8 values) in HfO2 and its alloys and −11 to +27% (6 values) in ZrO2 and its alloys."], "members": [{"member": "-3%", "note": "In every method the tetragonal cell has distorted with the cell's own period, and only 4 to 23% of the Hf and Zr that could have eight bonds keep them. That can halve its permittivity.", "r²SCAN+rVV10": 231.4, "r²SCAN": 36.7, "PBEsol": 24.7, "LDA": 159.4}, {"member": "-2%", "note": "In every method the tetragonal cell has distorted with the cell's own period, and only 23 to 46% of the Hf and Zr that could have eight bonds keep them. That can halve its permittivity.", "r²SCAN+rVV10": 26.5, "r²SCAN": 30.3, "PBEsol": 27.7, "LDA": 27.2}, {"member": "-1%", "note": "In every method the tetragonal cell has distorted with the cell's own period, and only 30 to 61% of the Hf and Zr that could have eight bonds keep them. That can halve its permittivity.", "r²SCAN+rVV10": 43.6, "r²SCAN": 33.8, "PBEsol": 42.9, "LDA": 42.9}, {"member": "0%", "note": "In every method the tetragonal cell has distorted with the cell's own period, and only 57 to 65% of the Hf and Zr that could have eight bonds keep them. That can halve its permittivity.", "r²SCAN+rVV10": 38.6, "r²SCAN": 41.1, "PBEsol": 40.1, "LDA": 36.2}, {"member": "1%", "note": "In every method the tetragonal cell has distorted with the cell's own period, and only 38 to 46% of the Hf and Zr that could have eight bonds keep them. That can halve its permittivity.", "r²SCAN+rVV10": 28.9, "r²SCAN": 30.2, "PBEsol": 29.8, "LDA": 27.8}, {"member": "2%", "note": "In every method the tetragonal cell has distorted with the cell's own period, and only 15% of the Hf and Zr that could have eight bonds keep them. That can halve its permittivity.", "r²SCAN+rVV10": 34.0, "PBEsol": 29.4}, {"member": "3%", "note": "In every method the tetragonal cell has distorted with the cell's own period, and only 30% of the Hf and Zr that could have eight bonds keep them. That can halve its permittivity.", "r²SCAN+rVV10": 31.1, "r²SCAN": 32.7, "PBEsol": 33.0, "LDA": 31.7}], "agreement": {"margin": 0.4, "all methods": {"on_each_member's_sign": {"agree": 7, "disagree": 0}, "on_each_pair's_order": {"agree": 11, "disagree": 8, "too_close_to_tell": 2}}, "PBEsol against r²SCAN+rVV10": {"on_each_member's_sign": {"agree": 7, "disagree": 0}, "on_each_pair's_order": {"agree": 13, "disagree": 7, "too_close_to_tell": 1}, "mean_difference": -29.5, "mean_absolute_difference_as_percent_of_the_mean_size": 50.1, "mean_absolute_difference_in_changes_between_members_as_percent_of_their_mean_size": 98.2}, "r²SCAN against r²SCAN+rVV10": {"on_each_member's_sign": {"agree": 6, "disagree": 0}, "on_each_pair's_order": {"agree": 12, "disagree": 2, "too_close_to_tell": 1}, "mean_difference": -32.5, "mean_absolute_difference_as_percent_of_the_mean_size": 53.4, "mean_absolute_difference_in_changes_between_members_as_percent_of_their_mean_size": 95.7}, "LDA against r²SCAN+rVV10": {"on_each_member's_sign": {"agree": 6, "disagree": 0}, "on_each_pair's_order": {"agree": 15, "disagree": 0}, "mean_difference": -12.5, "mean_absolute_difference_as_percent_of_the_mean_size": 19.4, "mean_absolute_difference_in_changes_between_members_as_percent_of_their_mean_size": 34.7}}}, {"quantity": "the monoclinic phase's static permittivity normal to the film, with its long axis (when stress-free) at about 55° to the film's normal, its twofold axis at about 55° to the film's normal and the normal within its obtuse angle", "methods_and_checks": ["DFT, for one domain at 0 K, from structures that the learned potential PET-MAD proposed. Each functional has its own relaxations. Against measurements, the static permittivity of stress-free cells in r²SCAN+rVV10 had errors of −31 to +145% (8 values) in HfO2 and its alloys and −11 to +27% (6 values) in ZrO2 and its alloys."], "members": [{"member": "0%", "note": "In r²SCAN+rVV10 the monoclinic cell lies 25% of the way from the pure phase to the polar phase, so its permittivity can be far from an undistorted one's.", "r²SCAN+rVV10": 22.6, "r²SCAN": 22.9, "PBEsol": 23.1, "LDA": 21.8}, {"member": "1%", "r²SCAN+rVV10": 21.6, "r²SCAN": 22.0, "PBEsol": 22.3, "LDA": 21.0}, {"member": "2%", "r²SCAN+rVV10": 21.0, "r²SCAN": 21.4, "PBEsol": 21.8, "LDA": 20.6}, {"member": "3%", "r²SCAN+rVV10": 20.6, "r²SCAN": 21.0, "PBEsol": 21.4, "LDA": 20.3}], "agreement": {"margin": 0.2, "all methods": {"on_each_member's_sign": {"agree": 4, "disagree": 0}, "on_each_pair's_order": {"agree": 6, "disagree": 0}}, "r²SCAN against r²SCAN+rVV10": {"on_each_member's_sign": {"agree": 4, "disagree": 0}, "on_each_pair's_order": {"agree": 6, "disagree": 0}, "mean_difference": 0.375, "mean_absolute_difference_as_percent_of_the_mean_size": 1.7, "mean_absolute_difference_in_changes_between_members_as_percent_of_their_mean_size": 4.5}, "PBEsol against r²SCAN+rVV10": {"on_each_member's_sign": {"agree": 4, "disagree": 0}, "on_each_pair's_order": {"agree": 6, "disagree": 0}, "mean_difference": 0.7, "mean_absolute_difference_as_percent_of_the_mean_size": 3.3, "mean_absolute_difference_in_changes_between_members_as_percent_of_their_mean_size": 15.2}, "LDA against r²SCAN+rVV10": {"on_each_member's_sign": {"agree": 4, "disagree": 0}, "on_each_pair's_order": {"agree": 6, "disagree": 0}, "mean_difference": -0.525, "mean_absolute_difference_as_percent_of_the_mean_size": 2.4, "mean_absolute_difference_in_changes_between_members_as_percent_of_their_mean_size": 25.8}}}]}